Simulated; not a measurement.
{"formula": "Y5Ge2O12", "space_group": "C2/m", "property": "vacancy", "of": {"defect": "O vacancy", "site": ["O", "8j", 0.1591, 0.2595, 0.5802], "charge": 0}, "method": {"name": "r²SCAN supercell, relaxed in a fixed cell", "program": "dft", "known_error": "In 25 pure metals the vacancy's energy was 0.3 eV from the measured one on average and up to 1.1 eV off, and O's in twelve oxides 0.8 eV and up to 1.9; no alloy or metallic compound was checked, and of magnetic compounds only two oxides, whose O vacancies were 0.3 and 0.9 eV too high."}, "notes": ["It is in a ferromagnetic supercell of 95 atoms that repeats every 10.5 Å.", "An element's sites are numbered in the order in which the structure lists them.", "The remaining notes are on the crystal's structure and ground state.", "r²SCAN can give a metal moments that are too large, or that the real one lacks, and can choose the wrong order."], "caution": "The crystal's structure or ground state is in some doubt; see the notes after the results.", "structure": {"cell": {"a": 12.229, "b": 5.726, "c": 7.209, "beta": 107.13}, "sites": [["Y", "2a", 0, 0, 0], ["Y", "4i", 0.3059, 0, 0.1427], ["Y", "4i", 0.3061, 0, 0.6637], ["Ge", "4h", 0, 0.2453, 0.5], ["O", "4i", 0, 0, 0.6775], ["O", "4i", 0.4995, 0, 0.6786], ["O", "8j", 0.1531, 0.2495, 0.0757], ["O", "8j", 0.1591, 0.2595, 0.5802]], "relaxed_in": "r²SCAN", "starting_structure": "a calculated one from the Alexandria database"}, "values": {"formation_energy_with_its_atom_put_in_its_element_eV": -0.32, "the_same_with_no_atom_moved_eV": 2.05, "element_as": "O₂ molecules", "change_of_net_moment_muB": -2.2}, "ground_state": {"method": "r²SCAN", "program": "dft", "energy_above_hull_meV_per_atom": 36, "magnetic_order": "ferromagnetic"}, "notes_on_the_results": {"notes": ["Of the sites that DFT relaxed, the cheapest is O4. Since its energy is below zero, the perfect crystal would give up some O to the element.", "Relaxing moves the nearest atom, Ge, by 0.27 Å outwards.", "A learned potential (PET-OMat) gave DFT its first guesses, and found no other low minimum by pushing the atoms around this vacancy. Also relaxed: O1, 0.08 eV higher (its largest move is Ge's 0.27 Å); O2, 0.28 eV higher (its largest move is Ge's 0.26 Å); O3, 0.65 eV higher (its largest move is Y's 0.30 Å). Part of that comparison is only on the relaxation's coarser k-points.", "The remaining notes are on the crystal's structure and ground state.", "The crystal's carriers and moments are those of holes in its anions' p bands. A functional without exact exchange spreads such holes too far, and so can a hybrid on the same symmetric structure. A real crystal would probably trap them, on single anions or in bonds between two, and not be a magnetic metal."]}, "run_times": {"this_property": ["The learned potential PET-OMat, relaxations of a supercell with a vacancy (94 atoms, 4 defect positions): 45 s on 16 vCPUs (AMD EPYC).", "r²SCAN relaxation in a fixed cell, 5 runs (18 k-points, spin-polarised): from 2.8 min (94 atoms, 5 steps) to 4.2 min (94 atoms, 7 steps) on 16 vCPUs (AMD EPYC), summing to 16 min.", "r²SCAN single point, 6 runs (spin-polarised): from 13 s (19 atoms, 90 k-points) to 2.4 min (19 atoms, 700 k-points) on 16 vCPUs (AMD EPYC), summing to 10 min.", "r²SCAN single point, 2 runs (94 atoms, 140 k-points, spin-polarised): 7.0 to 8.2 min each on 32 vCPUs (AMD EPYC).", "Together these used 15 vCPU-hours.", "Its runs, timed or not, include those on the perfect crystal, but not any shared ones behind its element's energy."]}}